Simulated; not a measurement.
{"formula": "Pd2SbTe3", "space_group": "P-3m1", "property": "relaxed structure and formation energy", "method": {"name": "r²SCAN", "program": "dft", "known_error": "On compounds other than oxides and halides in our tests, it missed measured formation enthalpies by 0.06 eV per atom and volumes by 1.6% on average. Its competing phases and elements may have used any of our builds. Put on one zero, their energies agreed within 0.13 meV per atom in nine of ten, but about one magnetic run in fifty ended in another state."}, "notes": ["A learned potential took the relaxation's first steps, and DFT finished it. No distortion of lower symmetry was looked for, except any that an order of spins or orbitals brings, so the crystal may be unstable against one.", "The values with spin–orbit coupling rest on a further run, with no atom moved. All the others leave it out.", "The hull is built from a list of measured and predicted phases of these elements, in the same method. Most of those were relaxed by a learned potential and then loosely by DFT, which in a few left the potential's cell as it was.", "In our tests the cohesive energies of 22 transition metals missed by 0.4 eV per atom on average, and a compound carries its elements' errors in proportion.", "The states at the Fermi level are averaged over about 0.1 eV.", "A label such as Pd1 counts that element's sites, in the structure's order.", "The formation energy is relative to fcc Pd (ferromagnetic in r²SCAN, unlike the real metal; the moments lower that metal by about 10 meV per Pd atom), rhombohedral Sb and trigonal Te.", "Our list of phases has no other structure of this formula, so none was compared."], "structure": {"cell": {"a": 8.134, "c": 5.164}, "sites": [["Pd", "1a", 0, 0, 0], ["Pd", "3e", 0.5, 0, 0], ["Sb", "2d", "1/3", "2/3", 0.2816], ["Te", "6i", 0.1716, 0.8284, 0.7393]], "relaxed_in": "r²SCAN", "before_relaxation": {"source": "a calculated one from the Alexandria database", "space_group": "P-3m1", "cell": {"a": 8.219, "c": 5.107}, "sites": [["Pd", "1a", 0, 0, 0], ["Pd", "3e", 0.5, 0, 0], ["Sb", "2d", "1/3", "2/3", 0.2823], ["Te", "6i", 0.1713, 0.8287, 0.7372]]}}, "values": {"formation_energy_eV_per_atom": -0.313, "energy_above_hull_meV_per_atom": 40, "cohesive_energy_eV_per_atom": 3.24, "band_gap_eV": 0.0, "states_at_fermi_level_per_eV_per_atom": 0.48, "unenhanced_sommerfeld_coefficient_mJ_per_K2_per_mol_of_atoms": 1.13, "density_g_per_cm3": 8.05, "volume_Å3_per_atom": 24.66, "magnetic_order": "none", "formation_energy_with_spin_orbit_eV_per_atom": -0.306, "band_gap_with_spin_orbit_eV": 0.0, "states_at_fermi_level_with_spin_orbit_per_eV_per_atom": 0.46, "dimensions_of_bonding": 3, "is_polar": false, "nearest_neighbours_Å": {"Pd–Te": 2.68, "Pd–Sb": 2.76}, "neighbours": {"Pd1": "6 Te at 2.77 Å [PdTe₆ octahedron, angles 82 to 98°]", "Pd2": "4 Te at 2.68 Å and 2 Sb at 2.76 Å", "Sb": "3 Pd at 2.76 Å and 3 Te at 3.28 Å [3 more Te at 3.61 Å]", "Te": "3 Pd (2 at 2.68 and 1 at 2.77 Å) and 1 Sb at 3.28 Å"}, "lowest_mixture_of_other_formulas": [{"formula": "PdTe2", "space_group": "P-3m1", "share_of_atoms": 0.5, "formation_energy_eV_per_atom": -0.334, "structure_is_from": "the Materials Project"}, {"formula": "PdSbTe", "space_group": "P2_13", "share_of_atoms": 0.5, "formation_energy_eV_per_atom": -0.373, "structure_is_from": "the Materials Project"}], "energy_above_that_mixture_meV_per_atom": 40}, "notes_on_the_results": {"notes": ["Through its 6 Te, Pd1 shares edges with 6 Pd, and corners with 6 Sb. Through its 4 Te, Pd2 shares edges with 2 Pd and 2 Sb, and corners with 4 Pd (Pd–Te–Pd 99°). Through its 3 Te, Sb shares edges with 3 Pd, and corners with 3 Pd.", "No lower state came from starting with parallel spins."]}, "run_times": {"relaxation_and_ground_state": ["The learned potential PET-MAD, first guess at the structure, which DFT may not use (12 atoms): 12 s on 4 vCPUs (AMD EPYC).", "r²SCAN single point, 4 runs (12 atoms): from 12 s (144 k-points, light settings) to 23 s (144 k-points, spin-polarised, light settings) on 4 vCPUs (AMD EPYC), summing to 74 s.", "r²SCAN relaxation, 2 runs (12 atoms): 10 s (175 k-points, 6 steps) and 14 s (288 k-points, 5 steps) on 16 vCPUs (AMD EPYC).", "r²SCAN single point with band energies (12 atoms, 180 k-points, bands at 123 k-points): 18 s on 16 vCPUs (AMD EPYC).", "r²SCAN single point with density of states (12 atoms, 72 k-points, 576-point k-mesh for the density of states): 10 s on 16 vCPUs (AMD EPYC).", "r²SCAN+SOC single point with density of states (12 atoms, 72 k-points, 576-point k-mesh for the density of states): 26 s on 16 vCPUs (AMD EPYC).", "Together these used 27 vCPU-minutes."]}}